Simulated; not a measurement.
{"formula": "La5P4Se", "space_group": "Immm", "property": "surface energy and work function", "of": {"face": "(0 1 1)", "termination": "half a plane of Se, with La at 0.62 Å beneath it as cut"}, "method": {"name": "r²SCAN+rVV10 on a slab", "program": "dft", "known_error": "In our r²SCAN tests, work functions were 0.2 eV too low on average and up to 0.7 (37 faces of 16 crystals), and five elements' mean surface energies within 21% of measurement; compounds' are untested."}, "notes": ["The surface stress is rough: in our test on one face of a metal, it went from 0.8 to 1.9 N/m with the mesh and the thickness.", "The cut leaves half of one plane on each side, and a face that ends in a whole plane can have very different values.", "The cut breaks 8.4 La–P (3.02 to 3.03 Å) and 6.3 La–Se (3.02 to 3.12 Å) bonds per nm², for the two new faces together.", "The slab is bare and stoichiometric. A learned potential (PET-OMat) chose its cut and starting positions, from which r²SCAN+rVV10 relaxed it. A reconstruction may have been missed, and no other thickness was tried."], "structure": {"cell": {"a": 4.275, "b": 6.05, "c": 21.429}, "sites": [["La", "2a", 0, 0, 0], ["La", "4i", 0, 0, 0.1996], ["La", "4i", 0, 0, 0.3942], ["P", "4j", 0.5, 0, 0.0988], ["P", "4j", 0.5, 0, 0.2998], ["Se", "2d", 0.5, 0, 0.5]], "relaxed_in": "r²SCAN+rVV10", "starting_structure": "a calculated one from the Alexandria database", "slab": {"atoms": 60, "thickness_A": 17.5, "surface_cell": {"a": 8.55, "b": 11.34, "gamma": 79.1}}}, "values": {"surface_energy_J_per_m2": 1.06, "work_function_eV": 3.14, "tensile_surface_stress_averaged_over_directions_N_per_m": 0.5, "outer_atoms_move_out_from_slab_middle_A": {"Se": 0.06}}, "ground_state": {"method": "r²SCAN+rVV10", "program": "dft", "energy_above_hull_meV_per_atom": 3, "magnetic_order": "none"}, "notes_on_the_results": {"notes": ["Another cut of this face gives 1.15 J/m², as the mean of its two sides."]}, "run_times": {"this_property": ["The learned potential PET-OMat, first guess at the structure, which DFT may not use (10 atoms): 10 s on 4 vCPUs (AMD EPYC).", "The learned potential PET-OMat, screening and relaxations of candidate slabs, 3 runs (at most 112 atoms): from 29 s (1 face) to 3.2 min (14 faces) on 16 vCPUs (AMD EPYC), summing to 4.4 min.", "r²SCAN+rVV10 relaxation in a fixed cell, 4 runs (cell with vacuum): from 24 s (20 atoms, 30 k-points, 4 steps) to 4.1 min (60 atoms, 20 k-points, 5 steps) on 16 vCPUs, summing to 8.3 min.", "r²SCAN+rVV10 single point, 8 runs: from 47 s (10 atoms, 858 k-points) to 2.7 min (60 atoms, 35 k-points, cell with vacuum) on 16 vCPUs, summing to 12 min.", "Together these used 6.6 vCPU-hours.", "These runs were for 4 cuts of its faces together."]}}